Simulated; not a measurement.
{"film": "amorphous GeSe", "guest": "Mo", "method": "Plane-wave PAW DFT in our DFT code, at Γ, in fixed periodic cells with one added atom of the guest. Many starts were proposed by a learned potential, and r²SCAN found every structure here, with a cutoff of 330 eV, coarse grids and a held total spin. Energies are single points at those structures, with a free spin and the program's search for lower electronic states, in r²SCAN, r²SCAN+rVV10 and PBEsol at 570 eV, and in HSE06 and DD-PBE0 at 510 eV. (The cutoffs are smooth, and the program's warnings quote their upper ends, 10% higher.) Another method may prefer another site, spin or path than r²SCAN's. DD-PBE0 is PBE0 with 1/ε∞ of exact exchange, here 0.11. A full shell with a wide gap was tested for a magnetic state only in r²SCAN. There is no spin–orbit coupling, and no thermal or zero-point term. A cell's highest filled and lowest empty Kohn–Sham levels are given where they lie at the guest, shifted for its images, which can put them outside the gap.", "cells": "The film is modelled by 6 periodic cells, with no surface, which were chosen from 10 for a low energy and a wide gap. First a learned NEP potential quenched them from the melt at a median rate of about 0.5 K/ps under 0.3 GPa, and the learned PET-MAD-S 1.6 annealed those. r²SCAN, in an earlier build of our DFT code, then aged each by keeping whichever of over 100 local disturbances lowered it, and r²SCAN+rVV10 relaxed it to zero stress. This record uses 2 of them.", "check_against_measurements": "We found no measured energy of solution or charge level to check these against. In As₂Se₃, cells with Cu, Ag or Au are stablest at −1 at mid-gap, while tracers of all three drift as about +1 in the real glass. In HSE06, +1 lies under 0.1 eV higher (4% of the gap or less). The guest's Bader charge is nearly the same at both, so the glass holds the two further electrons. Ten ions' bonds in silica, two silicate glasses and As₂Se₃ were a mean of 3.7% from those in X-ray absorption, and mostly too long, which missed our mark of 3%. The measured ions have compensating charges nearby, which these lack, and six are in a glass of another composition.", "known_errors": "Cells scatter by a median 0.14 eV, and in 10 trials another seed's first search moved the stablest energy by a mean of 0.15 eV (each about 6% of a typical one), and at worst by 0.65 eV. In cells four times as large, 9 energies at charge +1 moved by a mean of 0.02 eV (about 1%), 16 at +2 by 0.10 eV (2%), and 10 at higher charges by 0.25 eV (5%), and at worst by 0.53 eV. About a tenth of charged sites have a potential that is centred away from the guest, and can be further off. VASP's r²SCAN, at the same structures, differed from 21 energies of solution by a mean of 0.04 eV (1.5%). A search twice as hard found a site over 0.1 eV lower for 16 of 81 charges, and ended that much higher for 3. Real films have rarer and deeper sites, and other defects, than a few small cells do, and their density may differ.", "film_alone": {"atoms_in_a_cell": {"Ge": 52, "Se": 52}, "density_g_per_cm3": 4.72, "r²SCAN_permittivity_at_Γ_as_a_median_of_three_cells": {"static": 15.19, "optical": 8.98}, "gap_at_Γ_eV": {"r²SCAN": 0.98, "r²SCAN+rVV10": 0.97, "PBEsol": 0.78, "HSE06": 1.33, "DD-PBE0": 1.3}}, "definitions": "An energy of solution is that of moving one atom from its own crystal (bcc Mo, relaxed in each semilocal method on a dense mesh), or from the vacuum, to the lowest site found in a cell. Any electrons go to or from the middle of that method's gap. A real contact sets another Fermi level, and each eV higher adds the charge × 1 eV, so a negative energy needn't mean that the metal dissolves. A charge is the whole cell's, and needn't be the guest's oxidation state. Its images are corrected by Kumagai and Oba's scheme. Charges from 0 to +6 were tried. A learned potential relaxed over 100 starts in a cell, in its voids and its bonds, and at each charge r²SCAN relaxed the lowest few and some others. The guest replaces no atom, so a slow reaction with the film could end lower. A charge has values only if r²SCAN leaves no loose electron, hole or spin in the film in at least half of the cells, though the film's own bonds may take up or give a pair of electrons. A level under 0 or over the gap lies in a band. Two of the film's atoms count as bonded up to 0.33 Å over their covalent radii's sum, unless both are Si, Ge, B or P and they share two or more N, O or C neighbours. A bond is listed as broken or made only if their distance also changes by over 0.5 Å, and a metal's contacts with metals, Si or Ge aren't listed.", "stablest_charge_at_mid-gap": {"r²SCAN": "0", "r²SCAN+rVV10": "0", "PBEsol": "0", "HSE06": "0", "DD-PBE0": "0"}, "its_mean_energy_of_solution_eV": {"from_its_crystal": {"r²SCAN": -0.3, "r²SCAN+rVV10": -0.34, "PBEsol": -0.26}, "from_the_free_atom": {"r²SCAN": -5.92, "r²SCAN+rVV10": -6.33, "PBEsol": -7.37, "HSE06": -5.56, "DD-PBE0": -6.06}}, "references'_moments_μB": {"the_free_atom": 6.0}, "mean_charge_levels_over_the_valence_edge_eV": {"r²SCAN": {"+6/+5": -0.8, "+5/+4": -0.27, "+4/+3": -0.23, "+3/+2": -0.1, "+2/+1": 0.1, "+1/0": 0.31}, "r²SCAN+rVV10": {"+6/+5": -0.79, "+5/+4": -0.27, "+4/+3": -0.24, "+3/+2": -0.11, "+2/+1": 0.09, "+1/0": 0.3}, "PBEsol": {"+6/+4": -0.39, "+4/+2": -0.19, "+2/+1": 0.12, "+1/0": 0.15}, "HSE06": {"+6/+5": -0.59, "+5/+4": -0.16, "+4/+3": -0.07, "+3/+2": 0.01, "+2/+1": 0.32, "+1/0": 0.46}, "DD-PBE0": {"+6/+5": -0.4, "+5/+4": -0.13, "+4/+3": -0.06, "+3/+2": 0.02, "+2/+1": 0.31, "+1/0": 0.43}}, "methods_agree_on": {"the_stablest_charge": true, "the_sign_from_its_crystal": true, "the_sign_from_the_free_atom": true}, "by_charge": {"0": {"mean_from_its_crystal_eV": {"r²SCAN": -0.3, "r²SCAN+rVV10": -0.34, "PBEsol": -0.26}, "mean_from_the_free_atom_eV": {"r²SCAN": -5.92, "r²SCAN+rVV10": -6.33, "PBEsol": -7.37, "HSE06": -5.56, "DD-PBE0": -6.06}, "r²SCAN_lowest_sites": {"cell 1": {"from_its_crystal_eV": -0.89, "film's_bonds_changed": {"broken": {"Ge–Se": 12, "Ge–Ge": 2}, "made": {"Ge–Ge": 3, "Ge–Se": 8}}, "neighbours_Å": "Se 2.62, Se 2.62, Se 2.62, Ge 2.69, Se 2.70, Se 2.72, Ge 2.75", "guest's_Bader_charge_e": 1.1, "cell's_moment_μB": 2.0, "guest's_Hirshfeld_moment_μB": 1.73, "lowest_empty_level": {"over_the_film's_valence_edge_eV": 0.82, "share_on_the_guest": 0.38}, "atoms_within_3.6_Å_of_the_guest_xyz": "Se -0.47 0.83 2.43; Se 2.51 0.32 0.68; Se 1.21 -1.23 -1.97; Ge -2.14 0.39 -1.57; Se 0.49 2.38 -1.18; Se -2.44 -1.17 0.24; Ge 0.50 -2.22 1.54; Ge 1.54 1.01 -2.88; Ge -2.84 0.50 2.02"}, "cell 2": {"from_its_crystal_eV": 0.29, "film's_bonds_changed": {"broken": {"Ge–Ge": 1, "Ge–Se": 1}, "made": {"Ge–Se": 1}}, "neighbours_Å": "Ge 2.48, Ge 2.54, Ge 2.58, Ge 2.60, Se 2.61, Se 2.61, Se 2.65, Se 2.71", "guest's_Bader_charge_e": 0.73, "cell's_moment_μB": 0, "highest_filled_level": {"over_the_film's_valence_edge_eV": 0.38, "share_on_the_guest": 0.39}, "atoms_within_3.6_Å_of_the_guest_xyz": "Ge -0.20 -1.95 -1.52; Ge 2.25 0.95 0.70; Ge -1.88 0.93 -1.51; Ge 0.13 0.15 2.60; Se -1.96 -1.23 1.21; Se 1.67 0.95 -1.77; Se -0.82 2.52 -0.01; Se 1.67 -2.12 0.14"}}}, "+1": {"mean_from_its_crystal_eV": {"r²SCAN": -0.12, "r²SCAN+rVV10": -0.16, "PBEsol": -0.02}, "mean_from_the_free_atom_eV": {"r²SCAN": -5.74, "r²SCAN+rVV10": -6.15, "PBEsol": -7.13, "HSE06": -5.36, "DD-PBE0": -5.83}, "r²SCAN_lowest_sites": {"cell 1": {"from_its_crystal_eV": -0.5, "charge_correction_in_that_eV": 0.07, "film's_bonds_changed": {"broken": {"Ge–Se": 12, "Ge–Ge": 2}, "made": {"Ge–Ge": 3, "Ge–Se": 8}}, "neighbours_Å": "Se 2.61, Se 2.61, Se 2.62, Ge 2.68, Se 2.69, Se 2.72, Ge 2.76", "guest's_Bader_charge_e": 1.11, "cell's_moment_μB": 3.0, "guest's_Hirshfeld_moment_μB": 1.75, "atoms_within_3.6_Å_of_the_guest_xyz": "Se -0.47 0.84 2.43; Se 2.51 0.29 0.68; Se 1.20 -1.27 -1.95; Ge -2.13 0.37 -1.58; Se 0.52 2.36 -1.19; Se -2.45 -1.16 0.25; Ge 0.50 -2.22 1.56; Ge 1.56 0.97 -2.89; Ge -2.85 0.53 2.01"}, "cell 2": {"from_its_crystal_eV": 0.25, "charge_correction_in_that_eV": 0.08, "film's_bonds_changed": {"broken": {"Ge–Ge": 1, "Ge–Se": 1}, "made": {"Ge–Se": 1}}, "neighbours_Å": "Ge 2.52, Ge 2.57, Ge 2.61, Se 2.62, Se 2.62, Ge 2.63, Se 2.64, Se 2.70", "guest's_Bader_charge_e": 0.84, "cell's_moment_μB": 1.0, "guest's_Hirshfeld_moment_μB": 0.77, "lowest_empty_level": {"over_the_film's_valence_edge_eV": 0.62, "share_on_the_guest": 0.4}, "atoms_within_3.6_Å_of_the_guest_xyz": "Ge -0.23 -1.97 -1.55; Ge 2.27 0.95 0.75; Ge -1.90 0.91 -1.54; Se -0.84 2.48 -0.03; Se -1.96 -1.26 1.21; Ge 0.14 0.15 2.63; Se 1.80 0.87 -1.73; Se 1.65 -2.13 0.13"}}}, "+2": {"mean_from_its_crystal_eV": {"r²SCAN": 0.27, "r²SCAN+rVV10": 0.24, "PBEsol": 0.25}, "mean_from_the_free_atom_eV": {"r²SCAN": -5.34, "r²SCAN+rVV10": -5.74, "PBEsol": -6.87, "HSE06": -5.01, "DD-PBE0": -5.49}, "r²SCAN_lowest_sites": {"cell 1": {"from_its_crystal_eV": 0.01, "charge_correction_in_that_eV": 0.24, "film's_bonds_changed": {"broken": {"Ge–Se": 12, "Ge–Ge": 2}, "made": {"Ge–Ge": 3, "Ge–Se": 8}}, "neighbours_Å": "Se 2.61, Se 2.61, Se 2.62, Ge 2.69, Se 2.69, Se 2.72, Ge 2.76", "guest's_Bader_charge_e": 1.12, "cell's_moment_μB": 2.0, "guest's_Hirshfeld_moment_μB": 1.73, "atoms_within_3.6_Å_of_the_guest_xyz": "Se 2.50 0.26 0.70; Se -0.48 0.85 2.42; Se 1.20 -1.30 -1.93; Ge -2.13 0.36 -1.61; Se 0.55 2.33 -1.22; Se -2.46 -1.13 0.26; Ge 0.47 -2.22 1.57; Ge 1.62 0.92 -2.89; Ge -2.86 0.57 1.99"}, "cell 2": {"from_its_crystal_eV": 0.53, "charge_correction_in_that_eV": 0.31, "film's_bonds_changed": {"broken": {"Ge–Ge": 2}, "made": {"Ge–Se": 2}}, "neighbours_Å": "Ge 2.49, Ge 2.52, Ge 2.56, Se 2.57, Ge 2.58, Se 2.63, Se 2.69, Se 2.69", "guest's_Bader_charge_e": 0.75, "cell's_moment_μB": 0, "highest_filled_level": {"over_the_film's_valence_edge_eV": -0.12, "share_on_the_guest": 0.36}, "atoms_within_3.6_Å_of_the_guest_xyz": "Ge -0.05 0.76 2.37; Ge -0.17 -1.97 -1.57; Ge 2.31 0.91 0.65; Se -1.87 -1.27 1.23; Ge -1.87 0.86 -1.56; Se 1.74 0.89 -1.76; Se -0.85 2.55 -0.15; Se 1.66 -2.12 0.13"}}}, "+3": {"mean_from_its_crystal_eV": {"r²SCAN": 0.86, "r²SCAN+rVV10": 0.84, "PBEsol": 0.87}, "mean_from_the_free_atom_eV": {"r²SCAN": -4.75, "r²SCAN+rVV10": -5.15, "PBEsol": -6.25, "HSE06": -4.36, "DD-PBE0": -4.85}, "r²SCAN_lowest_sites": {"cell 1": {"from_its_crystal_eV": 0.73, "charge_correction_in_that_eV": 0.47, "film's_bonds_changed": {"broken": {"Ge–Se": 12, "Ge–Ge": 2}, "made": {"Ge–Ge": 3, "Ge–Se": 8}}, "neighbours_Å": "Se 2.61, Se 2.61, Se 2.62, Ge 2.68, Se 2.70, Se 2.72, Ge 2.75", "guest's_Bader_charge_e": 1.13, "cell's_moment_μB": 1.0, "guest's_Hirshfeld_moment_μB": 1.72, "atoms_within_3.6_Å_of_the_guest_xyz": "Se 2.50 0.26 0.70; Se -0.49 0.85 2.41; Se 1.21 -1.32 -1.92; Ge -2.12 0.35 -1.61; Se 0.58 2.32 -1.24; Se -2.46 -1.13 0.25; Ge 0.47 -2.21 1.58; Ge 1.67 0.88 -2.88; Ge -2.87 0.58 1.98"}, "cell 2": {"from_its_crystal_eV": 0.99, "charge_correction_in_that_eV": 0.7, "film's_bonds_changed": {"broken": {"Ge–Ge": 2}, "made": {"Ge–Se": 2}}, "neighbours_Å": "Ge 2.52, Ge 2.54, Ge 2.59, Se 2.60, Ge 2.61, Se 2.63, Se 2.65, Se 2.71", "guest's_Bader_charge_e": 0.86, "cell's_moment_μB": 1.0, "guest's_Hirshfeld_moment_μB": 0.73, "lowest_empty_level": {"over_the_film's_valence_edge_eV": 0.08, "share_on_the_guest": 0.4}, "atoms_within_3.6_Å_of_the_guest_xyz": "Ge -0.03 0.78 2.40; Ge -0.17 -1.99 -1.57; Ge 2.33 0.91 0.68; Se -1.87 -1.30 1.25; Ge -1.87 0.83 -1.62; Se 1.82 0.81 -1.72; Se -0.89 2.49 -0.16; Se 1.66 -2.13 0.12"}}}, "+4": {"mean_from_its_crystal_eV": {"r²SCAN": 1.58, "r²SCAN+rVV10": 1.56, "PBEsol": 1.41}, "mean_from_the_free_atom_eV": {"r²SCAN": -4.03, "r²SCAN+rVV10": -4.42, "PBEsol": -5.7, "HSE06": -3.63, "DD-PBE0": -4.14}, "r²SCAN_lowest_sites": {"cell 1": {"from_its_crystal_eV": 1.63, "charge_correction_in_that_eV": 0.85, "film's_bonds_changed": {"broken": {"Ge–Se": 12, "Ge–Ge": 2}, "made": {"Ge–Ge": 3, "Ge–Se": 8}}, "neighbours_Å": "Se 2.59, Se 2.61, Se 2.63, Se 2.68, Ge 2.71, Se 2.72, Ge 2.78", "guest's_Bader_charge_e": 1.14, "cell's_moment_μB": 2.0, "guest's_Hirshfeld_moment_μB": 1.81, "atoms_within_3.6_Å_of_the_guest_xyz": "Se 2.48 0.22 0.72; Se -0.51 0.84 2.42; Se 1.20 -1.33 -1.92; Se 0.56 2.31 -1.24; Ge -2.13 0.34 -1.64; Se -2.46 -1.15 0.23; Ge 0.43 -2.21 1.64; Ge 1.67 0.87 -2.88; Ge -2.88 0.56 1.96"}, "cell 2": {"from_its_crystal_eV": 1.53, "charge_correction_in_that_eV": 1.02, "film's_bonds_changed": {"broken": {"Ge–Se": 4, "Ge–Ge": 2}, "made": {"Ge–Se": 8, "Ge–Ge": 1}}, "neighbours_Å": "Ge 2.49, Ge 2.51, Ge 2.52, Se 2.63, Se 2.64, Se 2.75, Se 2.78", "guest's_Bader_charge_e": 0.78, "cell's_moment_μB": 0, "atoms_within_3.6_Å_of_the_guest_xyz": "Ge -1.64 -1.32 1.33; Ge 0.05 -2.23 -1.14; Ge 0.95 0.00 2.33; Se -2.36 0.71 -0.91; Se 2.63 -0.13 -0.19; Se 0.11 2.61 0.88; Se 0.27 -0.11 -2.76; Ge -1.64 3.02 -0.83; Ge 0.67 2.82 -2.11"}}}, "+5": {"mean_from_its_crystal_eV": {"r²SCAN": 2.34, "r²SCAN+rVV10": 2.32, "PBEsol": 2.25}, "mean_from_the_free_atom_eV": {"r²SCAN": -3.28, "r²SCAN+rVV10": -3.66, "PBEsol": -4.86, "HSE06": -2.8, "DD-PBE0": -3.36}, "r²SCAN_lowest_sites": {"cell 1": {"from_its_crystal_eV": 2.43, "charge_correction_in_that_eV": 1.26, "film's_bonds_changed": {"broken": {"Ge–Se": 12, "Ge–Ge": 2}, "made": {"Ge–Ge": 3, "Ge–Se": 8}}, "neighbours_Å": "Se 2.59, Se 2.60, Se 2.63, Ge 2.67, Se 2.70, Se 2.73, Ge 2.77", "guest's_Bader_charge_e": 1.14, "cell's_moment_μB": 3.0, "guest's_Hirshfeld_moment_μB": 1.79, "atoms_within_3.6_Å_of_the_guest_xyz": "Se 2.48 0.24 0.72; Se -0.51 0.86 2.41; Se 1.23 -1.34 -1.90; Ge -2.10 0.33 -1.63; Se 0.61 2.29 -1.28; Se -2.46 -1.14 0.25; Ge 0.44 -2.18 1.64; Ge 1.76 0.84 -2.87; Ge -2.88 0.58 1.96"}, "cell 2": {"from_its_crystal_eV": 2.25, "charge_correction_in_that_eV": 1.67, "film's_bonds_changed": {"broken": {"Ge–Ge": 2, "Ge–Se": 4}, "made": {"Ge–Se": 5, "Ge–Ge": 1}}, "neighbours_Å": "Se 2.42, Se 2.54, Se 2.55, Se 2.56, Ge 2.61, Se 2.83", "guest's_Bader_charge_e": 1.18, "cell's_moment_μB": 1.0, "guest's_Hirshfeld_moment_μB": 1.19, "atoms_within_3.6_Å_of_the_guest_xyz": "Se -1.76 -1.63 -0.28; Se -0.71 1.67 -1.78; Se -1.46 1.28 1.65; Se 1.85 0.16 1.76; Ge 2.30 0.56 -1.11; Se 1.30 -2.11 -1.38; Ge -3.27 -0.32 1.13"}}}, "+6": {"mean_from_its_crystal_eV": {"r²SCAN": 3.63, "r²SCAN+rVV10": 3.6, "PBEsol": 2.97}, "mean_from_the_free_atom_eV": {"r²SCAN": -1.98, "r²SCAN+rVV10": -2.39, "PBEsol": -4.14, "HSE06": -1.54, "DD-PBE0": -2.31}, "r²SCAN_lowest_sites": {"cell 1": {"from_its_crystal_eV": 3.8, "charge_correction_in_that_eV": 2.04, "film's_bonds_changed": {"broken": {"Ge–Se": 3, "Ge–Ge": 1}, "made": {"Ge–Se": 6}}, "neighbours_Å": "Se 2.43, Se 2.52, Se 2.53, Ge 2.58, Ge 2.64, Se 2.78, Ge 2.81", "guest's_Bader_charge_e": 1.0, "cell's_moment_μB": 0, "atoms_within_3.6_Å_of_the_guest_xyz": "Se 0.99 -0.44 -2.18; Se -0.48 2.30 0.92; Se -1.88 -1.70 0.00; Ge 0.86 -2.04 1.31; Ge -2.33 0.33 -1.20; Se 2.60 0.84 0.53; Ge 0.55 0.84 2.63"}, "cell 2": {"from_its_crystal_eV": 3.46, "charge_correction_in_that_eV": 2.43, "film's_bonds_changed": {"broken": {"Ge–Ge": 2, "Ge–Se": 4}, "made": {"Ge–Se": 5, "Ge–Ge": 1}}, "neighbours_Å": "Se 2.42, Se 2.52, Se 2.54, Se 2.56, Ge 2.60, Se 2.74", "guest's_Bader_charge_e": 1.17, "cell's_moment_μB": 0.0, "guest's_Hirshfeld_moment_μB": 0.71, "atoms_within_3.6_Å_of_the_guest_xyz": "Se -1.78 -1.61 -0.28; Se 1.84 0.16 1.71; Se -1.48 1.16 1.71; Se -0.71 1.73 -1.74; Ge 2.26 0.51 -1.19; Se 1.27 -2.07 -1.28; Ge -3.31 -0.36 1.14"}}}}, "doubts": ["Some of these results are doubtful; see the notes after them."], "notes_on_the_results": {"doubts": ["No lower charge than the stablest was tried.", "At charge 0, the cells' sites rank quite differently in PBEsol than in r²SCAN, so the mean there is probably too high, and its levels unsure.", "At charge +1 in cell 1, in r²SCAN, r²SCAN+rVV10, PBEsol, HSE06 and DD-PBE0, a hole lies in the film, or in a new bond between its anions.", "At charge +1 in cell 1, the state in r²SCAN, r²SCAN+rVV10, HSE06 and DD-PBE0 has a moment of about 3 μB, but the structure was found with 1.", "At charge +2 in cell 1, in r²SCAN, r²SCAN+rVV10 and PBEsol, a hole lies in the film, or in a new bond between its anions.", "At charge +2, the cells' sites rank quite differently in PBEsol than in r²SCAN, so the mean there is probably too high, and its levels unsure.", "At charge +3 in cell 1, in r²SCAN, r²SCAN+rVV10, PBEsol, HSE06 and DD-PBE0, a hole lies in the film, or in a new bond between its anions.", "At charge +4 in cell 1, in r²SCAN, r²SCAN+rVV10, PBEsol, HSE06 and DD-PBE0, a hole lies in the film, or in a new bond between its anions.", "At charge +4 in cell 1, the program questions the state or energy in DD-PBE0 (gap_may_close).", "At charge +4, the cells' sites rank quite differently in PBEsol than in r²SCAN, so the mean there is probably too high, and its levels unsure.", "At charge +5 in cell 1, in r²SCAN, r²SCAN+rVV10, PBEsol, HSE06 and DD-PBE0, a hole lies in the film, or in a new bond between its anions.", "At charge +5 in cell 1, the state in r²SCAN, r²SCAN+rVV10, PBEsol, HSE06 and DD-PBE0 has a moment of about 3 μB, but the structure was found with 1.", "At charge +5 in cell 1, the program questions the state or energy in DD-PBE0 (gap_may_close).", "At charge +5 in cell 2, the program questions the state or energy in DD-PBE0 (gap_may_close).", "At charge +5, the cells' sites rank quite differently in PBEsol than in r²SCAN, so the mean there is probably too high, and its levels unsure.", "At charge +6 in cell 2, in HSE06, a hole lies in the film, or in a new bond between its anions.", "At charge +6 in cell 2, the state in HSE06 has a moment of about 2 μB, but the structure was found with 0.", "At charge +6 in cell 2, the state in r²SCAN, r²SCAN+rVV10 and DD-PBE0 has opposite spins on different atoms, but the structure was found without spin.", "At charge +6 in cell 2, the program questions the state or energy in HSE06 (changed_orbitals).", "At charge +6 in cell 2, the program questions the state or energy in DD-PBE0 (gap_may_close).", "At charge +6 in cell 2, the program questions the state or energy in HSE06 (unconfirmed_state)."]}, "run_times": ["the guest's starting places, by geometry alone, 2 runs: 10 s each on 4 vCPUs (AMD EPYC).", "relaxations with a learned potential, and not DFT, 28 runs (105 atoms): 2 to 23 s each on one shared H100.", "relaxations at each charge, in r²SCAN at the searches' cutoff, in our DFT code, 2 runs (105 atoms): 14,788 to 17,354 s each on 16 vCPUs (AMD EPYC 9755, Intel Xeon).", "relaxations at each charge, in r²SCAN at the searches' cutoff, in our DFT code, 2 runs (105 atoms): 8,642 to 23,313 s each on 4 vCPUs (AMD EPYC 9755, Intel Xeon).", "single points in r²SCAN, then r²SCAN+rVV10, then PBEsol, with the search for lower states, in our DFT code, 16 runs (104 to 105 atoms): 242 to 1,772 s each on 8 vCPUs (AMD EPYC, AMD EPYC 9755, Intel Xeon).", "single points in HSE06, then DD-PBE0, with the search for lower states, in our DFT code, 2 runs (104 atoms): 42 to 49 s each on one H200.", "single points in HSE06, then DD-PBE0, with the search for lower states, in our DFT code, 14 runs (105 atoms): 39 to 105 s each on one H100.", "relaxations of the film with the guest taken out, in r²SCAN at the searches' cutoff, in our DFT code, 2 runs (104 atoms): 1,442 to 3,004 s each on 4 vCPUs (AMD EPYC 9755).", "single points in r²SCAN, with the search for lower states, in our DFT code (104 atoms): 684 s on 8 vCPUs (AMD EPYC 9755).", "the free atom in r²SCAN, in our DFT code (1 atoms): 24 s on 8 vCPUs (AMD EPYC).", "the free atom in r²SCAN+rVV10, in our DFT code (1 atoms): 32 s on 8 vCPUs (AMD EPYC).", "the free atom in PBEsol, in our DFT code (1 atoms): 15 s on 8 vCPUs (AMD EPYC).", "the free atom in HSE06, in our DFT code (1 atoms): 23 s on 8 vCPUs (AMD EPYC).", "the free atom in DD-PBE0, in our DFT code (1 atoms): 55 s on 8 vCPUs (Intel Xeon).", "the guest's own crystal, relaxed in r²SCAN, in our DFT code (1 atoms): 11 s on 8 vCPUs (AMD EPYC).", "the guest's own crystal, relaxed in r²SCAN+rVV10, in our DFT code (1 atoms): 14 s on 8 vCPUs (AMD EPYC).", "the guest's own crystal, relaxed in PBEsol, in our DFT code (1 atoms): 8 s on 8 vCPUs (AMD EPYC)."]}